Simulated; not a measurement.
{"formula": "PuRuF6", "space_group": "P-1", "property": "band gap", "method": {"name": "HSE06, without phonons or spin–orbit coupling", "program": "dft", "known_error": "We have no test on such magnets, and in our tests on four magnetic dioxides of actinides HSE06 missed the measured gap by 0.3 eV on average."}, "notes": ["Whether the gap is direct is judged in the zone of the magnetic cell, which is twice as large as the crystal's primitive cell and folds its bands.", "HSE06 with spin–orbit coupling isn't set up here for magnets.", "Spin–orbit coupling, which is left out, splits a partly filled f shell, and may change this gap markedly.", "The remaining notes are on the crystal's structure and ground state.", "A partly filled 5f shell has several states in r²SCAN, and a calculation can end in one that is up to 0.1 eV per atom above the lowest, with another gap and another ranking of the magnetic orders. An order of the 5f electrons can distort a crystal far more here than it really does: in our tests it strained a cubic one by 3.5%.", "r²SCAN puts the filled 5f levels of plutonium too high and the empty ones too low, so the real gap may be much wider than r²SCAN's, as it was by 1.5 to 2 eV in our tests of three dioxides.", "The ground state's two gaps alone don't show whether spin–orbit coupling has inverted the bands.", "The magnetic orders were compared without spin–orbit coupling, which is strong on Ru, and can change which is lowest.", "r²SCAN can choose the wrong magnetic order, or give one to a crystal that really has none."], "caution": "The crystal's structure or ground state is in some doubt; see the notes after the results.", "structure": {"cell": {"a": 4.337, "b": 5.108, "c": 5.41, "alpha": 76.05, "beta": 72.19, "gamma": 85.13}, "sites": [["Pu", "1a", 0, 0, 0], ["Ru", "1h", 0.5, 0.5, 0.5], ["F", "2i", 0.163, 0.2392, 0.5475], ["F", "2i", 0.212, 0.6634, 0.786], ["F", "2i", 0.4541, 0.7939, 0.1781]], "relaxed_in": "r²SCAN", "starting_structure": "a calculated one from the Alexandria database"}, "values": {"band_gap_eV": 2.32, "gap_type": "indirect", "least_direct_gap_eV": 2.35, "band_gap_with_spin_orbit_eV": null}, "ground_state": {"method": "r²SCAN", "program": "dft", "energy_above_hull_meV_per_atom": 103, "band_gap_eV": 0.31, "band_gap_with_spin_orbit_eV": 0.12, "magnetic_order": "antiferromagnetic"}, "notes_on_the_results": {"notes": ["The remaining notes are on the crystal's structure and ground state.", "The crystal's relaxation began in space group R-3 with 8 atoms in the primitive cell, and didn't keep that symmetry.", "The ground state's moments on plutonium are the spins alone, without the orbital moments that spin–orbit coupling brings. The real moments on plutonium, and their order, may be quite different, or they may vanish."]}, "run_times": {"this_property": ["HSE06 single point with band energies, 2 runs (16 atoms, 36 k-points, bands at 6 k-points, spin-polarised): 3.3 to 11 min each on 16 vCPUs.", "PBEsol+U single point, 2 runs (16 atoms, 12 k-points, spin-polarised): 18 to 35 s each on 4 vCPUs (Intel Xeon).", "PBEsol+U search for the lowest filling of the orbitals (16 atoms, 12 k-points, spin-polarised, light settings): 1.9 min on 4 vCPUs (Intel Xeon).", "Together these used 4.1 vCPU-hours."]}}